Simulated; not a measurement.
{"formula": "NiVBr6", "space_group": "P-31m", "property": "band gap", "method": {"name": "HSE06, without phonons or spin–orbit coupling", "program": "dft", "known_error": "In our tests on 44 magnetic insulators of 3d metals, HSE06 missed the measured gap, mostly an edge of absorption, by 0.7 eV on average, and was usually too wide."}, "notes": ["The least direct gap is taken within one spin.", "HSE06 can hold up moments and open a false gap in a compound that is really a metal, as many with one d electron or a mixed valence are.", "The remaining notes are on the crystal's structure and ground state.", "r²SCAN+U+rVV10 can choose the wrong magnetic order, or give one to a crystal that really has none."], "values": {"band_gap_eV": 1.43, "gap_type": "indirect", "valence_top_at": "K", "conduction_bottom_at": "L", "least_direct_gap_eV": 1.65, "least_direct_gap_at": "A", "sizes_of_the_largest_moments_within_atomic_spheres_μB": {"Ni": 1.62, "V": 1.08}}, "structure": {"cell": {"a": 6.408, "c": 6.108}, "sites": [["Ni", "1a", 0, 0, 0], ["V", "1b", 0, 0, 0.5], ["Br", "6k", 0.3104, 0, 0.2571]], "relaxed_in": "r²SCAN+U+rVV10 (U = 2.4 eV on Ni and 1 eV on V)", "starting_structure": "a calculated one from the Open Quantum Materials Database"}, "ground_state": {"method": "r²SCAN+U+rVV10", "program": "dft", "energy_above_hull_meV_per_atom": 72, "band_gap_eV": 0.56, "magnetic_order": "ferromagnetic"}, "notes_on_the_results": {"notes": ["Both edges belong to the majority spin."]}, "run_times": {"this_property": ["HSE06 single point with band energies (8 atoms, 4×4×4 k-mesh, bands at 4 k-points, spin-polarised): 94 s on 16 vCPUs (Intel Xeon)."]}}